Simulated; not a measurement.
{"film": "amorphous In–Ga–Zn oxide (In:Ga:Zn = 1:1:2)", "defect": "one added H", "series": "Added H atoms in amorphous In–Ga–Zn oxide (In:Ga:Zn = 1:1:2), from site to site", "method": "Plane-wave PAW DFT in our DFT code, at the one k-point (¼, ¼, ¼) and at the film's own fixed lattice. r²SCAN found the structures, with the middle of a smooth cutoff at 330 eV in the searches and then at 540 eV. HSE06, DD-PBE0 and HISS are single points at those structures, at 510 eV. DD-PBE0 has 1/ε∞ = 0.28 of exact exchange, by the film's calculated ε∞, and HISS is a double range-separated hybrid. An even number of electrons was relaxed without spin, and then tested for a lower magnetic state in r²SCAN, but in the hybrids only at saddles with a narrow gap. \"HSE06, relaxed\" is no single point, but has each structure converged again in HSE06. At each charge DFT relaxed starting structures about the site, and for a full shell that stayed there a learned potential proposed more. The lowest form at the site was taken, which needn't be the lowest in the cell. Where hops were searched, it then settled, step by step, into any lower minimum that it reaches with its electrons kept, either over less than 0.2 eV or, if that minimum is no hop away, by a way no higher than its lowest hop. Values are for the settled form unless they say otherwise. H was searched throughout one sphere, of radius 3.5 Å about an O, so its forms lie at different places. At +1 it's a hydroxyl. At −1 it was searched as H⁻ on metal, and separately as a hydroxyl beside two electrons that metals trap within 4.2 Å of the H, and a level takes the lower of those in each method unless it says otherwise. That second search mostly began by drawing two metals together as the O between them made way. It had no learned potential, hops or settling, so how fast its form arises is unknown, and charge 0 wasn't started from it. A hop moves an O or H by over 1.5 Å to another site, or changes what an H is bonded to. It keeps any trapped electrons at every minimum and saddle on its way, and in r²SCAN has a barrier back of at least 0.15 eV. Its barrier is r²SCAN's highest saddle over the start, with no zero-point energy or correction for images. Where it has several, those within 0.1 eV of that one were tested too, and some lower ones, as where its prefactor is large. Its rate adds the waiting time over any of them that lengthens the wait by a quarter or more in some method. An untested one may still be the slowest. A rate is along that one way, and counts no time in any minimum but the start. A hop's end may fall further. A single hop may be undone, so these aren't the activation energies of diffusion. Climbing-image nudged elastic bands (NEBs) ran towards the likeliest neighbouring minima. A saddle was sought at each hump, and any that converged was relaxed down both sides, until saddles, or NEBs with no hump, joined the two ends, or a few rounds had run. The lowest hops found are given, with each sort of end in turn. Rates are from harmonic transition-state theory with quantum modes and no thermal expansion, times Skodje and Truhlar's tunnelling factor for a parabolic barrier. A prefactor is one saddle's rate divided by exp(−barrier/kT), so it includes the zero-point energy, which the barrier leaves out. Every method's rate has r²SCAN's prefactor, in which any other mode within 15 cm⁻¹ of zero counts as 15. The modes are the whole cell's, at the lower cutoff. Structures and charges are r²SCAN's. In, Ga and Zn count as bonded to O within 2.65, 2.35 and 2.5 Å, and to H within 2.45, 2.2 and 2.25. A bond to O is broken or made if it passes that by 0.15 Å on both sides. Coordinates are in Å from the O, the vacant site, the H or the middle of two H.", "film's_making": "The film is modelled by 8 cubic, periodic and stoichiometric cells of 162 atoms, with no surface and no hydrogen of their own. A learned potential cooled each from a melt, at 30 K/ps from 1,900 to 700 K, at no pressure. Most compositions were cooled more slowly, but those like this one then tend to crystallise. r²SCAN relaxed the cells to zero pressure, though a cube keeps a shear stress of about 1 GPa, and aged them: it put a vacancy (neutral, and +2) or a proton at each O, or a hydride beside each metal atom, relaxed, undid that and relaxed again, and kept any form that was over 0.04 eV lower with no O–O or metal–metal bond. A wider search can still find lower ones. A sputtered or ALD film isn't made so, and its structure may differ.", "known_errors": "At 34 sites r²SCAN's search was repeated with twice the effort and another seed. Of their 50 lowest barriers, 37 stayed within 0.05 eV. The rest moved by a median of 24%, and three several-fold, mostly as the defect began in another form. At the full cutoff and with opposite finite differences, 12 hops' r²SCAN prefactors moved by 0.08 of a decade (root mean square; 20%), but the harmonic approximation itself wasn't tested. Converged again in cells eight times as large, in r²SCAN at the lower cutoff, 61 barriers moved by 0.10 eV (root mean square; 12% of their mean), and most where the defect rearranges the film widely. Nine more had saddles whose filled level lay over r²SCAN's conduction edge or within 0.3 eV of it, and at least four of those ionised. Even with their electrons kept at the defect, the nine fell by 25% on average (17% in HSE06 at those structures), and two by over 75%. At the same structures, 31 r²SCAN barriers differed in VASP by 0.05 eV (root mean square; 6%). Against the RPA at the same structures, 36 barriers of defects with H were on average 12% lower in r²SCAN, and 7 to 8% in HSE06 and DD-PBE0, while HISS's scattered by 12%. For 24 of bare vacancies, the root mean square difference was 5% in HSE06 and DD-PBE0, 10% in r²SCAN and 14% in HISS. ", "lab_check": "We found no measurement of single hops in a film, or of H⁻'s, so only H⁺'s long-range diffusion was tested. For H⁺ in crystalline In₂O₃, HSE06's diffusivity at 450 °C was 6 times the measured one, within our bar of 30 times, but its activation energy was 44% (0.21 eV) too high, which misses our bar of 25%. In amorphous InGaZnO₄, HSE06's diffusivity (a geometric mean of eight cells) was off from four measured ones by a factor of 12 (from the logarithms' root mean square), within the bar of 30, being about 12 times too low at 100 °C and 19 times too high at 400. Its activation energy was 54% (0.44 eV) over the slope through those four, which misses the bar of 25%, and the other methods' were 46 to 68% over. The search was widened after the first comparison, in which HSE06 had a factor of 14 and 61%. The four are from one study, by way of a later paper's figure, of films rich in H whose ratio we took to be 1:1:1, and don't lie on one line: deuterium's slope up to 200 °C is 0.89 eV, and H's from 300 °C is 1.29. In crystalline ZnO, where we set no bar as measured slopes disagree, HSE06's diffusivity at 300 °C was about 85 times two measured ones, which traps may lower. Models of films' anneals and transistors' drift that were built on like calculations have missed their tests against measurements.", "cell": {"atoms": "In18 Ga18 Zn36 O90", "side_Å": 12.81, "film's_density_g/cm³": 5.67}, "site": "cell 1, site 112, an O that was chosen at random, apart from its cell's others", "charges": [{"charge": "+1", "start": {"hydrogen_is": "a hydroxyl", "hydrogen": [{"nearest_O_Å": 0.979, "next_O_Å": 1.78, "between_those_O_Å": 2.69, "nearest_O's_metals": "Zn at 1.96 Å (4 O), In at 2.13 Å (5 O)", "Bader_charge_e": 0.6}]}, "search": "20 relaxations at neighbouring places, 49 NEBs and 46 saddles", "hops": [{"hop": "the proton moves to another O", "saddles_on_the_way": 4, "H_moves_Å": [4.22], "film's_change": {"furthest_move": "Zn by 0.77 Å", "move_over_0.5_Å": "2 Zn, 4 O and 1 In", "bonds_broken": "1 In–O, 1 Ga–O and 3 Zn–O", "bonds_made": "2 In–O and 2 Zn–O"}, "saddle": {"its_unstable_mode_moves_most": "H", "hydrogen": [{"nearest_O_Å": 0.968, "next_O_Å": 2.67, "between_those_O_Å": 2.9, "nearest_O's_metals": "Ga at 1.88 Å (4 O), Zn at 1.98 Å (4 O)", "Bader_charge_e": 0.58}], "atoms_within_3.5_Å_of_the_moving_H_xyz": "H 0.00 0.00 0.00; O 0.10 -0.01 0.96; Ga 1.41 -1.34 1.20; Zn -0.69 1.78 1.33; O 1.27 -2.32 -0.33; O -1.36 2.29 -0.45; O 1.77 1.96 -0.57; Zn -1.25 1.38 -2.09; O -1.66 -1.87 -1.59; Ga -0.25 -2.95 -1.14; O 2.19 -0.52 -2.50; O 3.17 -0.79 0.86; O 0.07 0.93 -3.30; Zn 3.17 1.28 0.53", "imaginary_wavenumber_cm⁻¹": 244}, "end": {"hydrogen_is": "a hydroxyl", "hydrogen": [{"nearest_O_Å": 0.982, "next_O_Å": 2.01, "between_those_O_Å": 2.89, "nearest_O's_metals": "Ga at 1.89 Å (4 O), Zn at 1.97 Å (4 O)", "Bader_charge_e": 0.61}]}, "end_over_the_start_eV": {"r²SCAN": 0.6, "HSE06": 0.54, "DD-PBE0": 0.52, "HISS": 0.42, "HSE06, relaxed": 0.53}, "barrier_eV": {"r²SCAN": 0.75, "HSE06": 0.69, "DD-PBE0": 0.66, "HISS": 0.52, "HSE06, relaxed": 0.69}, "barrier's_range_across_methods": {"eV": 0.24, "percent_of_their_mean": 36}, "zero-point_change_eV": 0.06, "rates": {"100 °C": {"prefactor_THz": 1.2, "log10_of_the_rate_per_second": {"r²SCAN": 1.9, "HSE06": 2.7, "DD-PBE0": 3.1, "HISS": 5.1, "HSE06, relaxed": 2.7}, "range_in_decades": 3.2, "H's_rate_over_D's": 1.3}, "250 °C": {"prefactor_THz": 1.8, "log10_of_the_rate_per_second": {"r²SCAN": 5.0, "HSE06": 5.6, "DD-PBE0": 5.9, "HISS": 7.3, "HSE06, relaxed": 5.6}, "range_in_decades": 2.3, "H's_rate_over_D's": 1.3}, "400 °C": {"prefactor_THz": 2.2, "log10_of_the_rate_per_second": {"r²SCAN": 6.7, "HSE06": 7.2, "DD-PBE0": 7.4, "HISS": 8.5, "HSE06, relaxed": 7.2}, "range_in_decades": 1.8, "H's_rate_over_D's": 1.3}}}, {"hop": "the proton moves to another O", "saddles_on_the_way": 4, "H_moves_Å": [2.54], "film's_change": {"furthest_move": "Zn by 0.79 Å", "move_over_0.5_Å": "3 Zn, 1 In and 4 O", "bonds_broken": "1 Ga–O and 3 Zn–O", "bonds_made": "2 In–O and 3 Zn–O"}, "saddle": {"its_unstable_mode_moves_most": "H", "hydrogen": [{"nearest_O_Å": 1.19, "next_O_Å": 1.28, "between_those_O_Å": 2.46, "nearest_O's_metals": "Zn at 1.91 Å (4 O), Zn at 2.02 Å (4 O), Zn at 2.03 Å (4 O)", "Bader_charge_e": 0.63}], "atoms_within_3.5_Å_of_the_moving_H_xyz": "H 0.00 0.00 0.00; O 0.60 -0.92 0.45; O -0.81 0.87 -0.48; Zn -0.90 -1.62 1.39; Zn 0.65 -2.15 -1.15; In -1.98 1.62 1.00; O -0.88 -1.53 -2.12; O -1.71 0.02 2.28; O 1.99 1.76 -1.18; Zn 2.36 -0.88 1.47; In -2.00 0.36 -2.17; Zn 2.66 0.01 -1.61; Zn 0.29 2.90 -1.54", "imaginary_wavenumber_cm⁻¹": 839}, "end": {"hydrogen_is": "a hydroxyl", "hydrogen": [{"nearest_O_Å": 0.971, "next_O_Å": 2.59, "between_those_O_Å": 3.4, "nearest_O's_metals": "Zn at 1.99 Å (5 O), Zn at 2.07 Å (4 O), Zn at 2.10 Å (4 O)", "Bader_charge_e": 0.58}]}, "end_over_the_start_eV": {"r²SCAN": 0.34, "HSE06": 0.3, "DD-PBE0": 0.26, "HISS": 0.13, "HSE06, relaxed": 0.3}, "barrier_eV": {"r²SCAN": 0.84, "HSE06": 0.78, "DD-PBE0": 0.77, "HISS": 0.68, "HSE06, relaxed": 0.77}, "barrier's_range_across_methods": {"eV": 0.16, "percent_of_their_mean": 21}, "zero-point_change_eV": -0.06, "other_saddles_that_slow_it": [{"over_r²SCAN's_highest_eV": {"r²SCAN": -0.03, "HSE06": -0.07, "DD-PBE0": -0.08, "HISS": -0.12}, "imaginary_wavenumber_cm⁻¹": 83, "zero-point_change_eV": 0.05, "prefactor_THz": {"100 °C": 0.37, "250 °C": 0.45, "400 °C": 0.47}}, {"over_r²SCAN's_highest_eV": {"r²SCAN": -0.07, "HSE06": -0.01, "DD-PBE0": 0.01, "HISS": 0.05}, "imaginary_wavenumber_cm⁻¹": 70, "zero-point_change_eV": -0.04, "prefactor_THz": {"100 °C": 80.0, "250 °C": 61.0, "400 °C": 53.0}}], "rates": {"100 °C": {"prefactor_THz": 47.0, "log10_of_the_rate_per_second": {"r²SCAN": 0.6, "HSE06": 1.9, "DD-PBE0": 2.2, "HISS": 3.6, "HSE06, relaxed": 2.0}, "range_in_decades": 3.0, "H's_rate_over_D's": 1.2}, "250 °C": {"prefactor_THz": 21.0, "log10_of_the_rate_per_second": {"r²SCAN": 3.8, "HSE06": 4.7, "DD-PBE0": 5.0, "HISS": 6.0, "HSE06, relaxed": 4.8}, "range_in_decades": 2.2, "H's_rate_over_D's": 1.2}, "400 °C": {"prefactor_THz": 14.0, "log10_of_the_rate_per_second": {"r²SCAN": 5.6, "HSE06": 6.3, "DD-PBE0": 6.5, "HISS": 7.3, "HSE06, relaxed": 6.4}, "range_in_decades": 1.7, "H's_rate_over_D's": 1.2}}, "notes": ["Its rates, and H's over D's (in r²SCAN), count the other saddles given too, while the barrier and the prefactor beside them are those of r²SCAN's highest alone. A height over it is from single points at both saddles, as the search left them, with spin tested only at a narrow gap. Relaxed HSE06 takes HSE06's."]}, {"hop": "the proton moves to another O", "saddles_on_the_way": 4, "H_moves_Å": [3.84], "film's_change": {"furthest_move": "In by 0.50 Å", "bonds_made": "1 In–O and 1 Zn–O"}, "saddle": {"its_unstable_mode_moves_most": "H", "hydrogen": [{"nearest_O_Å": 1.059, "next_O_Å": 1.49, "between_those_O_Å": 2.47, "nearest_O's_metals": "In at 2.08 Å (5 O), In at 2.11 Å (6 O), In at 2.47 Å (5 O)", "Bader_charge_e": 0.62}], "atoms_within_3.5_Å_of_the_moving_H_xyz": "H 0.00 0.00 0.00; O 0.47 -0.56 -0.77; O -0.09 1.19 0.88; In 0.12 1.87 -1.09; In 1.57 -1.83 0.50; O -0.45 -2.20 1.28; O -1.71 1.13 -1.62; Zn 1.39 1.26 2.08; Zn -2.92 0.57 -0.20; O 1.50 -0.81 2.51; In 0.59 -1.27 -2.72; Ga -0.33 -1.22 2.83; O 2.12 1.87 -1.70; Ga -1.98 -2.68 0.39", "imaginary_wavenumber_cm⁻¹": 266}, "end": {"hydrogen_is": "a hydroxyl", "hydrogen": [{"nearest_O_Å": 0.986, "next_O_Å": 1.81, "between_those_O_Å": 2.56, "nearest_O's_metals": "In at 2.11 Å (5 O), In at 2.17 Å (6 O), In at 2.38 Å (5 O)", "Bader_charge_e": 0.61}]}, "end_over_the_start_eV": {"r²SCAN": 0.46, "HSE06": 0.5, "DD-PBE0": 0.51, "HISS": 0.53, "HSE06, relaxed": 0.47}, "barrier_eV": {"r²SCAN": 0.92, "HSE06": 0.96, "DD-PBE0": 0.98, "HISS": 1.05, "HSE06, relaxed": 0.95}, "barrier's_range_across_methods": {"eV": 0.13, "percent_of_their_mean": 14}, "zero-point_change_eV": -0.1, "rates": {"100 °C": {"prefactor_THz": 130.0, "log10_of_the_rate_per_second": {"r²SCAN": 1.7, "HSE06": 1.2, "DD-PBE0": 0.9, "HISS": -0.1, "HSE06, relaxed": 1.2}, "range_in_decades": 1.8, "H's_rate_over_D's": 2.1}, "250 °C": {"prefactor_THz": 63.0, "log10_of_the_rate_per_second": {"r²SCAN": 4.9, "HSE06": 4.6, "DD-PBE0": 4.4, "HISS": 3.7, "HSE06, relaxed": 4.6}, "range_in_decades": 1.3, "H's_rate_over_D's": 1.8}, "400 °C": {"prefactor_THz": 43.0, "log10_of_the_rate_per_second": {"r²SCAN": 6.7, "HSE06": 6.5, "DD-PBE0": 6.3, "HISS": 5.7, "HSE06, relaxed": 6.5}, "range_in_decades": 1.0, "H's_rate_over_D's": 1.6}}}]}, {"charge": "−1", "start": {"hydrogen_is": "H on metal", "hydrogen": [{"nearest_O_Å": 2.295, "its_metals": "Ga at 1.56 Å (3 O), Zn at 2.06 Å (4 O)", "Bader_charge_e": -0.42}]}, "search": "43 relaxations at neighbouring places, 20 NEBs and 17 saddles", "ionising": "It can give electrons to the conduction band, as it becomes a hydroxyl. In r²SCAN the lowest such way found has its top 2.05 eV over the start. That is only an upper bound, and has no rate, since the band lies well over its true edge at this k-point.", "hops": [{"hop": "H moves among the metals", "saddles_on_the_way": 1, "H_moves_Å": [2.26], "film's_change": {"furthest_move": "O by 1.56 Å", "move_over_0.5_Å": "5 O, 6 Zn and 3 Ga", "bonds_broken": "2 In–O, 1 Ga–O and 6 Zn–O", "bonds_made": "3 In–O, 2 Ga–O and 4 Zn–O"}, "saddle": {"its_unstable_mode_moves_most": "H", "hydrogen": [{"nearest_O_Å": 2.495, "its_metals": "Ga at 1.60 Å (4 O)", "Bader_charge_e": -0.43}], "atoms_within_3.5_Å_of_the_moving_H_xyz": "H 0.00 0.00 0.00; Ga 0.92 0.72 1.10; O 0.03 2.43 0.55; O 1.05 -0.86 2.21; O -0.58 -1.46 -2.18; Ga -2.13 -0.57 -1.60; O -2.46 0.95 -0.69; Zn -1.12 2.34 -1.06; Zn 0.48 0.15 -2.78; O 2.67 0.84 0.52; O 2.30 0.53 -2.38; O -0.50 -3.23 0.86; O -0.66 1.74 -2.86; O -2.64 -2.05 -0.67; O 0.56 1.57 3.01", "imaginary_wavenumber_cm⁻¹": 75}, "end": {"hydrogen_is": "H on metal", "hydrogen": [{"nearest_O_Å": 2.481, "its_metals": "Ga at 1.67 Å (4 O), In at 2.32 Å (5 O)", "Bader_charge_e": -0.46}]}, "end_over_the_start_eV": {"r²SCAN": 0.97, "HSE06": 1.03, "DD-PBE0": 1.06, "HISS": 1.22, "HSE06, relaxed": 1.03}, "barrier_eV": {"r²SCAN": 1.15, "HSE06": 1.22, "DD-PBE0": 1.24, "HISS": 1.34, "HSE06, relaxed": 1.22}, "barrier's_range_across_methods": {"eV": 0.19, "percent_of_their_mean": 15}, "zero-point_change_eV": -0.05, "rates": {"100 °C": {"prefactor_THz": 68.0, "log10_of_the_rate_per_second": {"r²SCAN": -1.7, "HSE06": -2.6, "DD-PBE0": -2.9, "HISS": -4.3, "HSE06, relaxed": -2.7}, "range_in_decades": 2.6, "H's_rate_over_D's": 1.2}, "250 °C": {"prefactor_THz": 56.0, "log10_of_the_rate_per_second": {"r²SCAN": 2.6, "HSE06": 2.0, "DD-PBE0": 1.8, "HISS": 0.8, "HSE06, relaxed": 2.0}, "range_in_decades": 1.8, "H's_rate_over_D's": 1.1}, "400 °C": {"prefactor_THz": 51.0, "log10_of_the_rate_per_second": {"r²SCAN": 5.1, "HSE06": 4.6, "DD-PBE0": 4.4, "HISS": 3.6, "HSE06, relaxed": 4.6}, "range_in_decades": 1.4, "H's_rate_over_D's": 1.1}}}]}], "note_on_the_runs": "A run of rough relaxations has up to four, with the time of all and the steps of the longest.", "run_times": ["rough r²SCAN relaxations of a search, in our DFT code, 17 runs (163 atoms): 106 to 544 s each on 8 vCPUs (AMD EPYC).", "rough r²SCAN bands, with their saddles and descents, in our DFT code, 69 runs (163 atoms): 101 to 1,802 s each on 8 vCPUs (AMD EPYC).", "r²SCAN saddle search and single point, in our DFT code, 5 runs (163 atoms): 213 to 530 s each on 8 vCPUs (AMD EPYC).", "single points in HSE06, DD-PBE0, HISS, with the search for lower states, in our DFT code, 8 runs (163 atoms): 36 to 53 s each on one H200.", "HSE06 saddle search and single point, in our DFT code, 4 runs (163 atoms): 33 to 50 s each on one H200.", "r²SCAN relaxation and single point, in our DFT code, 4 runs (163 atoms): 182 to 229 s each on 8 vCPUs (AMD EPYC).", "HSE06 relaxation and single point, in our DFT code, 4 runs (163 atoms): 20 to 26 s each on one H200.", "the whole cell's rough r²SCAN force constants, by finite differences, in our DFT code, 6 runs (163 atoms): 156 to 193 s each on one H200.", "the whole cell's rough r²SCAN force constants, by finite differences, in our DFT code, 2 runs (163 atoms): 179 to 190 s each on one H100.", "single points in r²SCAN, HSE06, DD-PBE0, HISS, with the search for lower states, in our DFT code, 3 runs (163 atoms): 39 to 55 s each on one H100."]}